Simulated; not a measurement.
{"formula": "Pt3CuB", "space_group": "C2/m", "property": "plasma frequency and Fermi velocity", "method": {"name": "r²SCAN", "program": "The DFT code and BoltzTraP2 26.3.1", "known_error": "In our tests on 28 metals, its plasma frequencies missed the measured ones by 13% in the median and were mostly too high, most of all in the magnets Fe and FeSn, at 1.7 and 2.6 times the measured."}, "notes": ["BoltzTraP2 interpolated the bands from 1152 irreducible k-points. The sums over the Fermi surface are at 300 K, without spin–orbit coupling. The plasma frequency is Drude's, unscreened. All electrons are taken to have one mean free path λ, which isn't calculated. Correlations that make electrons heavier are left out."], "values": {"plasma_frequency_eV": 5.39, "rms_fermi_velocity_1e5_m_per_s": 6.82, "resistivity_times_mean_free_path_1e-16_ohm_m2": 12.4, "lowest_plasma_frequency_eV": 4.99, "highest_plasma_frequency_eV": 5.89, "resistivity_times_mean_free_path_along_best_axis_1e-16_ohm_m2": 10.5, "resistivity_times_mean_free_path_along_worst_axis_1e-16_ohm_m2": 14.7}, "structure": {"cell": {"a": 9.496, "b": 5.526, "c": 5.516, "beta": 106.94}, "sites": [["Pt", "4i", 0.0435, 0, 0.2691], ["Pt", "8j", 0.2065, 0.2486, 0.7269], ["Cu", "4i", 0.4508, 0, 0.6943], ["B", "4i", 0.169, 0, 0.0009]], "relaxed_in": "r²SCAN", "starting_structure": "a calculated one from the Open Quantum Materials Database"}, "ground_state": {"method": "r²SCAN", "program": "dft", "energy_above_hull_meV_per_atom": 2, "magnetic_order": "none"}, "notes_on_the_results": {"notes": ["The plasma frequency is 5.89 eV at 7° from a, 5.25 along b and 4.99 at 7° from the normal to the ab plane, with a root mean square of 5.39. On their own k-mesh, these sums have 0.33 states per eV and atom at the Fermi level.", "The resistivity times λ is 10.5 × 10⁻¹⁶ Ω m² at 7° from a, 12.6 along b and 14.7 at 7° from the normal to the ab plane, with a harmonic mean of 12.4."]}, "run_times": {"this_property": ["r²SCAN single point with band energies, 5 runs (10 atoms, 7×7×7 k-mesh): from 11 s (bands at 152 k-points) to 22 s (bands at 1,152 k-points) on 16 vCPUs (AMD EPYC), summing to 85 s.", "BoltzTraP2, band interpolation and Boltzmann transport, 3 runs (10 atoms, 5 bands): from 9 s (152 irreducible k-points) to 12 s (1,152 irreducible k-points) on 4 vCPUs (AMD EPYC), summing to 30 s.", "Together these used 25 vCPU-minutes."]}}